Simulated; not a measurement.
{"formula": "Zn2Cr3O8", "space_group": "P6_3mc", "property": "magnetic ordering temperature, exchange couplings and magnons", "method": {"name": "r²SCAN+U (U = 1 eV on Cr) fit to collinear orders' energies, with a classical Monte Carlo", "program": "The DFT code and UppASD 6.0.2", "known_error": "On oxides and fluorides with a U it was mostly too low, and came within a quarter of the measured ordering temperature for 7 of 9 in our first test but only 1 of 11 in a second, where it gave 0.1 to 2 times the measured one, and it was far too high for a ferromagnetic iodide."}, "notes": ["The couplings are from the energies of collinear orders, with the relaxed crystal held. 18 runs were made, in cells of up to 52 atoms. The k-meshes have 45 to 100 points.", "The Curie–Weiss temperature is much rougher than an ordering temperature, and can have the wrong sign where couplings compete.", "A coupling's neighbours are the number of such pairs that an atom of its first site has, on average.", "With the same couplings, quantum spins S would have mean-field and Curie–Weiss temperatures (S + 1)/S times as large as these classical ones.", "With a U the couplings and magnons may still be too strong. Classical spins order too low, which can hide that in the temperature.", "The remaining notes are on the crystal's structure and ground state.", "r²SCAN+U can choose the wrong magnetic order, or give one to a crystal that really has none."], "structure": {"cell": {"a": 5.782, "c": 9.327}, "sites": [["Zn", "2b", "1/3", "2/3", 0], ["Zn", "2b", "1/3", "2/3", 0.3973], ["Cr", "6c", 0.1626, 0.8374, 0.6811], ["O", "2a", 0, 0, 0.0719], ["O", "2b", "1/3", "2/3", 0.7913], ["O", "6c", 0.1623, 0.8377, 0.2759], ["O", "6c", 0.4813, 0.5187, 0.5617]], "relaxed_in": "r²SCAN+U (U = 1 eV on Cr)", "starting_structure": "a calculated one from the Materials Project"}, "values": {"curie_temperature_K": 155, "mean_field_temperature_K": 331, "curie_weiss_temperature_K": 331, "model_keeps_the_order": true, "magnon_bandwidth_meV": 126, "spin_wave_stiffness_meV_Å2": 98, "exchange_stiffness_pJ_per_m": 1.7, "mean_spins_with_what_they_induce_μB": {"Cr": 2.0}, "chief_couplings": [{"pair": "Cr–Cr", "distance_Å": 2.82, "neighbours": 2, "J_meV": 31.4}, {"pair": "Cr–Cr", "distance_Å": 2.96, "neighbours": 2, "J_meV": 6.4}, {"pair": "Cr–Cr", "distance_Å": 4.94, "neighbours": 4, "J_meV": 0.5}, {"pair": "Cr–Cr", "distance_Å": 5.01, "neighbours": 4, "J_meV": 1.3}, {"pair": "Cr–Cr", "distance_Å": 5.69, "neighbours": 2, "J_meV": 0.21}, {"pair": "Cr–Cr", "distance_Å": 5.76, "neighbours": 4, "J_meV": 0.14}, {"pair": "Cr–Cr", "distance_Å": 5.78, "neighbours": 2, "J_meV": 0.37}, {"pair": "Cr–Cr", "distance_Å": 6.44, "neighbours": 4, "J_meV": 0.18}, {"pair": "Cr–Cr", "distance_Å": 6.44, "neighbours": 4, "J_meV": 0.13}]}, "ground_state": {"method": "r²SCAN+U", "program": "dft", "energy_above_hull_meV_per_atom": 71, "magnetic_order": "ferromagnetic"}, "notes_on_the_results": {"notes": ["They are fitted to E = −Σ J e·e over pairs of unit vectors, so a positive J favours parallel spins. There are 10 couplings, out to 6.4 Å, which take in those of longer bonds. Of the couplings, 1 is too small to tell from none, and taken as none. The fit misses the energies by 0.16 meV per spin, where those energies span 56 meV per spin.", "All of one atom's couplings add up to: Cr +85.6 meV.", "In the model this order is stable against every small turn, so no spiral, canting or other order lies lower.", "The magnons are from linear spin-wave theory without anisotropy. Their stiffness is the geometric mean of three principal values that run from 46 to 140 meV Å².", "The remaining notes are on the crystal's structure and ground state.", "In our tests on oxides of tetravalent or pentavalent Cr, so narrow a gap in r²SCAN with a U was typically a quarter of HSE06's. So it may be several times too narrow, though the only one that we could set against measurement was too wide."]}, "run_times": {"this_property": ["r²SCAN+U single point, 17 runs (spin-polarised): from 19 s (26 atoms, 100 k-points) to 1.7 min (52 atoms, 54 k-points) on 16 vCPUs (AMD EPYC), summing to 14 min.", "r²SCAN+U single point (26 atoms, 100 k-points, spin-polarised): 66 s on 4 vCPUs (Intel Xeon).", "UppASD, classical Heisenberg Monte Carlo temperature scan with the model's ground state and spin waves (6 spins and 84 couplings per cell, supercells of some thousands of spins): 24 s on 16 vCPUs (AMD EPYC).", "Together these used 3.8 vCPU-hours."]}}